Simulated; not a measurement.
{"material": "amorphous Hf₆₈Nb₁₇Si₁₅ oxide", "nominal_atomic_percent": {"Hf": 22.04, "Nb": 5.51, "O": 67.59, "Si": 4.86}, "how_its_cells_were_made": "The learned potential PET-MAD-S 1.6 cooled 6 melts of about 101 atoms (starting temperature 4100 to 4400 K) at 91 to 96 K/ps, with its pressure corrected to DFT's, to 45% of their starting temperature, and then to 300 K in a few ps. VASP, in r²SCAN+rVV10 without spin, then relaxed each glass's atoms and volume at 0 K. Springs kept the hot anions from pairing. So fast a quench leaves more disorder than a real glass has, and the composition may really crystallise or unmix.", "cells": 6, "density": {"method": "The volume that VASP's r²SCAN+rVV10 gave after the learned potential's quench.", "known_error": "It was 4% from the measured density (root mean square) in 45 oxide glasses and dense films.", "g_per_cm3": 7.35}, "thermal_conductivity": {"method": "Calculated by the harmonic theory of Allen and Feldman, in r²SCAN+rVV10 without spin, by our plane-wave PAW DFT code. That relaxed each cell's atoms again at its volume, to 0.003 eV/Å, and found its force constants by perturbation theory, at 500 eV and Γ. They were interpolated to 4×4×4 wavevectors, with the long-ranged forces of the Born charges. A mode's diffusivity sums its couplings to the others by the heat flux, and we gave that sum's delta function a Gaussian's standard deviation of 1.1 to 1.2 meV, which is four spacings of the lower half of the modes. The modes have Bose–Einstein statistics, and the structure is frozen at every temperature. Anharmonicity, the long free paths of sound waves, any electrons' heat and a film's interfaces are left out.", "known_error": "It usually reads low, and it failed its check on films. For about 55 bulk oxide glasses at room temperature, it gave a median 0.8 of the measured value, and 0.65 to 1.1 for eight in ten. About a quarter of those were measured as diffusivities, which we multiplied by our own heat capacities. For 19 oxide and nitride films the median was 0.8 too, but that range was 0.5 to 1.6, and it predicted the changes between one laboratory's films no better than assuming none. In–Zn and In–Ga–Zn oxides read 0.45 to 0.75, and no oxide of Hf or Zr could be checked. Other temperatures are nearly unchecked, and the cold values can be much lower still, as Si₃N₄'s was at 100 K.", "numerical_tests": "In tests on three to fourteen oxide cells each, other k-points, a higher cutoff or HSE06 moved the value at 300 K by under 2%. Twice the atoms moved Al₂O₃'s by 2%, and SiO₂'s by −1 ± 8%. VASP's force constants, with our own sum, agreed within 3% in two cells.", "at_300_k_w_per_m_k": 0.737, "its_standard_error_over_the_cells": 0.01, "by_cell_at_300_k_w_per_m_k": {"1": 0.772, "2": 0.739, "3": 0.71, "4": 0.693, "5": 0.756, "6": 0.753}, "thermal_diffusivity_at_300_k_mm2_per_s": 0.313, "by_temperature_w_per_m_k": {"100 K": 0.364, "150 K": 0.499, "200 K": 0.602, "250 K": 0.68, "300 K": 0.737, "400 K": 0.812, "500 K": 0.854, "600 K": 0.881}}, "minimum_thermal_conductivity": {"method": "Cahill and Pohl's formula, for comparison, with the speeds of sound from Voigt's averages of VASP's r²SCAN+rVV10 elastic constants. For those a learned potential proposed how the ions follow a strain.", "known_error": "For about 75 oxides and nitrides, the value at 300 K was a median 1.0 times the measured one, and 0.7 to 1.6 for eight in ten. Such cells' Young's moduli average about a fifth under the measured ones, so the speeds are probably a tenth low.", "longitudinal_and_transverse_speeds_km_per_s": [4.71, 2.46], "at_300_k_w_per_m_k": 0.89, "at_high_temperature_w_per_m_k": 0.98}, "thermodynamics": {"method": "Our harmonic sums over the same r²SCAN+rVV10 modes of our DFT code, at constant volume.", "known_error": "They weren't checked against measurements. They leave out anharmonicity, expansion, the glass transition and the configurational entropy.", "heat_capacity_j_per_g_k": {"100 K": 0.133, "150 K": 0.198, "200 K": 0.251, "250 K": 0.291, "300 K": 0.321, "400 K": 0.361, "500 K": 0.385, "600 K": 0.4}, "vibrational_entropy_at_300_k_j_per_k_and_mole_of_atoms": 19.2, "zero_point_energy_mev_per_atom": 73.8}, "vibrations": {"method": "Our sums over the same harmonic r²SCAN+rVV10 modes and Allen–Feldman diffusivities of our DFT code, with the cells pooled. A participation ratio is 1 where all atoms share a mode's energy equally.", "known_error": "They weren't checked against measurements. In four cells of various glasses, VASP's wavenumbers agreed within about 5 cm⁻¹ (root mean square). So small a cell describes the lowest band poorly, and overstates a localised mode's participation ratio.", "columns": ["per cent of the modes", "their mean diffusivity in mm²/s", "per cent of the conductivity at 300 K", "their mean participation ratio at Γ", "per cent of the infrared intensity at Γ, by the Born charges of every cell"], "by_wavenumber_per_cm": {"0 to 100": [9.4, 0.535, 21.9, 0.23, 0.7], "100 to 200": [17.6, 0.34, 25.1, 0.3, 4.3], "200 to 300": [15.4, 0.256, 15.4, 0.36, 12.3], "300 to 400": [13.1, 0.259, 11.8, 0.34, 18.0], "400 to 500": [12.8, 0.26, 10.1, 0.31, 17.9], "500 to 600": [11.0, 0.26, 7.3, 0.28, 16.2], "600 to 700": [6.9, 0.318, 4.6, 0.25, 10.4], "700 to 800": [5.4, 0.288, 2.6, 0.21, 6.6], "800 to 900": [4.1, 0.168, 0.9, 0.12, 5.0], "900 to 1000": [2.5, 0.085, 0.2, 0.07, 4.2], "1000 to 1100": [1.5, 0.114, 0.1, 0.04, 4.0], "1100 to 1200": [0.3, 0.062, 0.0, 0.02, 0.6]}}, "dielectric_response": {"method": "Perturbation theory in r²SCAN+rVV10 by our DFT code, on a shifted 2×2×2 mesh, with the ions' part from the harmonic modes at Γ. One soft mode can dominate that part in a cell, so these are medians over every cell.", "known_error": "These weren't themselves checked against measurements. In 356 oxide cells both constants were a median 2% above those of a method in VASP, whose static constant erred by about 25% against measured oxides. That one was 1.6 to 1.8 times too high for five of nine films with much La or Zr, and only 0.4 to 0.6 of the four highest measured constants, those of Nb₂O₅, SrTa₂O₆, LaLuO₃ and a bismuth borate.", "electronic_dielectric_constant": 4.11, "static_dielectric_constant": 17.2, "mean_born_charges_e": {"Hf": 4.99, "Nb": 5.68, "O": -2.35, "Si": 3.67}}, "run_times": ["r²SCAN+rVV10 relaxation, perturbation theory with a field and Allen–Feldman sums in our DFT code, 6 runs (98 to 102 atoms): 654 to 952 s each on 16 vCPUs (AMD EPYC)."]}